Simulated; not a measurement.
{"formula": "Ta8Pt", "space_group": "Fmmm", "property": "relaxed structure and formation energy", "method": {"name": "r²SCAN", "program": "dft", "known_error": "On alloys and other crystals with few anions or none in our tests, it missed measured formation enthalpies by 0.05 eV per atom and volumes by 1.5% on average. Its competing phases and elements may have used any of our builds. Put on one zero, their energies agreed within 0.13 meV per atom in nine of ten, but about one magnetic run in fifty ended in another state."}, "notes": ["A learned potential took the relaxation's first steps, and DFT finished it. No distortion of lower symmetry was looked for, except any that an order of spins or orbitals brings, so the crystal may be unstable against one.", "The values with spin–orbit coupling rest on a further run, with no atom moved. All the others leave it out.", "The hull is built from a list of measured and predicted phases of these elements, in the same method. Most of those were relaxed by a learned potential and then loosely by DFT, which in a few left the potential's cell as it was.", "In our tests the cohesive energies of 22 transition metals missed by 0.4 eV per atom on average, and a compound carries its elements' errors in proportion.", "The states at the Fermi level are averaged over about 0.1 eV.", "A label such as Ta1 counts that element's sites, in the structure's order.", "The formation energy is relative to bcc Ta and fcc Pt."], "structure": {"cell": {"a": 4.667, "b": 9.901, "c": 13.693}, "sites": [["Ta", "8h", 0, 0.3344, 0], ["Ta", "8i", 0, 0, 0.3339], ["Ta", "16m", 0, 0.1662, 0.1667], ["Pt", "4a", 0, 0, 0]], "relaxed_in": "r²SCAN", "before_relaxation": {"source": "a calculated one from the Alexandria database", "space_group": "Fmmm", "cell": {"a": 4.682, "b": 9.952, "c": 13.776}, "sites": [["Ta", "8h", 0, 0.334, 0], ["Ta", "8i", 0, 0, 0.3339], ["Ta", "16m", 0, 0.1665, 0.1665], ["Pt", "4a", 0, 0, 0]]}}, "values": {"formation_energy_eV_per_atom": -0.17, "energy_above_hull_meV_per_atom": 60, "cohesive_energy_eV_per_atom": 7.87, "band_gap_eV": 0.0, "states_at_fermi_level_per_eV_per_atom": 0.82, "unenhanced_sommerfeld_coefficient_mJ_per_K2_per_mol_of_atoms": 1.94, "density_g_per_cm3": 17.24, "volume_Å3_per_atom": 17.58, "magnetic_order": "none", "formation_energy_with_spin_orbit_eV_per_atom": -0.177, "band_gap_with_spin_orbit_eV": 0.0, "states_at_fermi_level_with_spin_orbit_per_eV_per_atom": 0.84, "dimensions_of_bonding": 3, "is_polar": false, "nearest_neighbours_Å": {"Ta–Ta": 2.8, "Ta–Pt": 2.81}, "neighbours": {"Ta1": "11 Ta (6 at 2.80 to 2.87 and 5 at 3.26 to 3.28 Å) and 3 Pt (2 at 2.85 and 1 at 3.31 Å)", "Ta2": "12 Ta (8 at 2.80 to 2.86 and 4 at 3.28 to 3.30 Å) and 2 Pt at 3.26 Å", "Ta3": "1 Pt at 2.81 Å and 13 Ta (7 at 2.82 to 2.86 and 6 at 3.26 to 3.30 Å)", "Pt": "14 Ta (8 at 2.81 to 2.85 and 6 at 3.26 to 3.31 Å)"}, "lowest_mixture_of_other_formulas": [{"formula": "Ta13Pt3", "space_group": "Pmmm", "share_of_atoms": 0.593, "formation_energy_eV_per_atom": -0.381, "structure_is_from": "our own calculations"}, {"formula": "Ta", "space_group": "P-42_1m", "share_of_atoms": 0.407, "formation_energy_eV_per_atom": -0.01, "lies_below_the_elements_reference": true, "structure_is_from": "the Materials Project"}], "energy_above_that_mixture_meV_per_atom": 60}, "notes_on_the_results": {"notes": ["Another structure of this formula, one from Alexandria in space group I4/mmm, lies 46 meV per atom below the crystal. That structure has a formation energy of −0.215 eV per atom and 17.6 Å³ per atom, and is listed with 9 atoms in its primitive cell. On its own mesh of k-points, that structure's gap is zero in r²SCAN.", "No lower state came from starting with parallel or opposed spins."]}, "run_times": {"relaxation_and_ground_state": ["The learned potential PET-MAD, first guess at the structure, which DFT may not use (9 atoms): 17 s on 4 vCPUs (AMD EPYC).", "r²SCAN single point, 14 runs (9 atoms): from 8 s (240 k-points, light settings) to 51 s (240 k-points, spin-polarised, light settings) on 4 vCPUs (Intel Xeon), summing to 6.2 min.", "r²SCAN single point, 6 runs (spin-polarised, light settings): from 5 s to 17 s (both of those: 18 atoms, 120 k-points) on 16 vCPUs, summing to 64 s.", "r²SCAN relaxation, 2 runs (9 atoms): 6 s (240 k-points, 6 steps) and 13 s (648 k-points, 5 steps) on 16 vCPUs.", "r²SCAN single point with band energies (9 atoms, 324 k-points, bands at 258 k-points): 10 s on 16 vCPUs (AMD EPYC).", "r²SCAN single point with density of states (9 atoms, 162 k-points, 1,296-point k-mesh for the density of states): 12 s on 16 vCPUs (Intel Xeon).", "r²SCAN+SOC single point with density of states (9 atoms, 162 k-points, 1,296-point k-mesh for the density of states): 27 s on 16 vCPUs (Intel Xeon).", "Together these used 61 vCPU-minutes."]}}